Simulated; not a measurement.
{"series": "Exchange of hydroxide, oxide or water for C₆H₆O₂, to give Sn(IV) with n × catecholate, at a net charge of 0", "what_changes": "the number of ligands, n", "about": "These values are gathered from the members' own records, and the series may have further members that aren't given here. A pair of members is compared in the methods that have both. The methods disagree on it if two put it in opposite orders, each by more than any stated margin, and it's otherwise too close to tell if one is within that margin. Signs are counted likewise. A percentage is null where the mean size is within the margin. Agreement between methods doesn't show that they're right.", "quantities": [{"quantity": "log₁₀ K of exchange, with 12 outer waters", "methods_and_checks": ["Single points in def2-TZVPD and SMD water, with any CCSD(T) in a local approximation (DLPNO) and near its basis limit, on B3LYP-D4's structures and vibrations of the lowest forms that a learned potential proposed, at 25 °C. Any CCSD(T) has ωB97M-V's outer waters. All methods share their arrangements, which scatter by about 6 kJ/mol a solute, so small differences between members may be chance. We found too few measured constants of this sort to check it. As a rough guide, this is the check of our binding constants. Against 553 binding constants that were measured, or follow from measured constants, ωB97M-V's values with 12 outer waters were 2.5 powers of ten off on average (50% of their mean size), with a mean error of +1.8."], "members": [{"member": "n = 1", "note": "[Sn(OH)₄(H₂O)₂] + C₆H₆O₂ ⇌ [Sn(C₆H₄O₂)(OH)₂(H₂O)₂] + 2 H₂O.", "ωB97M-V": 5.4, "PBE0-D3(BJ)": 7.2, "r²SCAN-D4": 5.7, "CCSD(T)": 6.8}, {"member": "n = 2", "note": "[Sn(C₆H₄O₂)(OH)₂(H₂O)₂] + C₆H₆O₂ ⇌ [Sn(C₆H₄O₂)₂(H₂O)₂] + 2 H₂O.", "ωB97M-V": 1.6, "PBE0-D3(BJ)": 2.0, "r²SCAN-D4": 1.2}], "agreement": {"margin": 0.5, "all methods": {"on_each_member's_sign": {"agree": 2, "disagree": 0}, "on_each_pair's_order": {"agree": 1, "disagree": 0}}, "PBE0-D3(BJ) against ωB97M-V": {"on_each_member's_sign": {"agree": 2, "disagree": 0}, "on_each_pair's_order": {"agree": 1, "disagree": 0}, "mean_difference": 1.1, "mean_absolute_difference_as_percent_of_the_mean_size": 31.4, "mean_absolute_difference_in_changes_between_members_as_percent_of_their_mean_size": 36.8}, "r²SCAN-D4 against ωB97M-V": {"on_each_member's_sign": {"agree": 2, "disagree": 0}, "on_each_pair's_order": {"agree": 1, "disagree": 0}, "mean_difference": -0.05, "mean_absolute_difference_as_percent_of_the_mean_size": 10.0, "mean_absolute_difference_in_changes_between_members_as_percent_of_their_mean_size": 18.4}}}, {"quantity": "log₁₀ K of exchange, with no outer waters", "methods_and_checks": ["Single points in def2-TZVPD and SMD water, with any CCSD(T) in a local approximation (DLPNO) and near its basis limit, on B3LYP-D4's structures and vibrations of the lowest forms that a learned potential proposed, at 25 °C. Each species' form was chosen by ωB97M-V, allowing for outer waters, and so needn't be its lowest without them, or in another method. We found too few measured constants of this sort to check it. As a rough guide, this is the check of our binding constants. Against 553 binding constants that were measured, or follow from measured constants, ωB97M-V's values with no outer waters were 9.3 powers of ten off on average (185% of their mean size), with a mean error of +9.3."], "members": [{"member": "n = 1", "note": "[Sn(OH)₄(H₂O)₂] + C₆H₆O₂ ⇌ [Sn(C₆H₄O₂)(OH)₂(H₂O)₂] + 2 H₂O.", "ωB97M-V": 4.7, "PBE0-D3(BJ)": 5.4, "r²SCAN-D4": 5.3, "LC-ωPBE-D3(BJ)": 5.5, "CCSD(T)": 6.1}, {"member": "n = 2", "note": "[Sn(C₆H₄O₂)(OH)₂(H₂O)₂] + C₆H₆O₂ ⇌ [Sn(C₆H₄O₂)₂(H₂O)₂] + 2 H₂O.", "ωB97M-V": 1.4, "PBE0-D3(BJ)": 1.8, "r²SCAN-D4": 1.6, "LC-ωPBE-D3(BJ)": 2.0}], "agreement": {"margin": 0.5, "all methods": {"on_each_member's_sign": {"agree": 2, "disagree": 0}, "on_each_pair's_order": {"agree": 1, "disagree": 0}}, "PBE0-D3(BJ) against ωB97M-V": {"on_each_member's_sign": {"agree": 2, "disagree": 0}, "on_each_pair's_order": {"agree": 1, "disagree": 0}, "mean_difference": 0.55, "mean_absolute_difference_as_percent_of_the_mean_size": 18.0, "mean_absolute_difference_in_changes_between_members_as_percent_of_their_mean_size": 9.1}, "r²SCAN-D4 against ωB97M-V": {"on_each_member's_sign": {"agree": 2, "disagree": 0}, "on_each_pair's_order": {"agree": 1, "disagree": 0}, "mean_difference": 0.4, "mean_absolute_difference_as_percent_of_the_mean_size": 13.1, "mean_absolute_difference_in_changes_between_members_as_percent_of_their_mean_size": 12.1}, "LC-ωPBE-D3(BJ) against ωB97M-V": {"on_each_member's_sign": {"agree": 2, "disagree": 0}, "on_each_pair's_order": {"agree": 1, "disagree": 0}, "mean_difference": 0.7, "mean_absolute_difference_as_percent_of_the_mean_size": 23.0, "mean_absolute_difference_in_changes_between_members_as_percent_of_their_mean_size": 6.1}}}, {"quantity": "the product's shortest bond from the centre to that ligand, in Å", "methods_and_checks": ["B3LYP-D4 in C-PCM water, with no outer waters. Each species' form was chosen by ωB97M-V, allowing for outer waters, and so needn't be its lowest without them, or in another method."], "members": [{"member": "n = 1", "note": "In [Sn(C₆H₄O₂)(OH)₂(H₂O)₂].", "B3LYP-D4": 2.064}, {"member": "n = 2", "note": "In [Sn(C₆H₄O₂)₂(H₂O)₂].", "B3LYP-D4": 2.039}]}]}